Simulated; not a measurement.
{"formula": "MgTiIn2", "space_group": "P4/mmm", "property": "magnetic ground state among collinear orders", "method": {"name": "r²SCAN", "program": "dft", "known_error": "On metals with no moment on V to Ni or in an f shell in our tests, it told rightly whether a magnet has a net moment or is an antiferromagnet in 4 of 7, gave moments to 7 of 18 that have no magnetic order, and made weak magnets' moments several times too large. Its competing phases and elements may have used any of our builds. Put on one zero, their energies agreed within 0.13 meV per atom in nine of ten, but about one magnetic run in fifty ended in another state."}, "notes": ["The moments are spins alone, and a site's is that within a sphere whose radius is about 0.4 of its atom's shortest bond.", "r²SCAN can give a metal moments that are too large, or that the real one lacks, and can choose the wrong order."], "caution": "Some of these results are doubtful; see the notes after them.", "values": {"magnetic_order": "antiferromagnetic", "kind_of_order_is_decided_in_this_method": true, "net_moment_μB_per_formula_unit": 0.0, "site_moments_μB": {"Ti": [1.03, -1.03]}, "list_of_orders": [{"order": "the ground state's order (spins opposed in half of the Ti–Ti pairs at 3.06 Å and all at 8.80 Å)", "energy_meV_per_magnetic_atom": -27}, {"order": "spins opposed in none of the Ti–Ti pairs at 3.06 Å and all at 8.80 Å (0.5 μB on Ti)", "energy_meV_per_magnetic_atom": -11.9}, {"order": "spins opposed in half of the Ti–Ti pairs at 3.06 Å and half at 8.80 Å (0.8 μB on Ti)", "energy_meV_per_magnetic_atom": -9.2}, {"order": "spins opposed in half of the Ti–Ti pairs at 3.06 Å and none at 8.80 Å (0.6 μB on Ti)", "energy_meV_per_magnetic_atom": -4.8}, {"order": "parallel spins (0.3 μB on Ti)", "energy_meV_per_magnetic_atom": 0}, {"order": "spins opposed in all of the Ti–Ti pairs at 3.06 Å and all at 8.80 Å (0.7 μB on Ti)", "energy_meV_per_magnetic_atom": 0.3}]}, "structure": {"cell": {"a": 3.058, "c": 8.869}, "sites": [["Mg", "1a", 0, 0, 0], ["Ti", "1b", 0, 0, 0.5], ["In", "2h", 0.5, 0.5, 0.2604]], "relaxed_in": "r²SCAN", "starting_structure": "a calculated one from the Alexandria database"}, "ground_state": {"method": "r²SCAN", "program": "dft", "energy_above_hull_meV_per_atom": 67}, "notes_on_the_results": {"notes": ["By their coarse meshes of k-points, the list's energies can be several meV off.", "In a separate calculation of its elastic constants at 0 K, a strain lowered the structure's energy, so it came out mechanically unstable. These values are for it undistorted.", "The crystal lies 67 meV per atom above another structure of this formula, one from Alexandria in space group P4/mmm too but with its atoms arranged differently.", "Spins are opposed in half of the Ti–Ti pairs at 3.06 Å and in all at 4.33 Å. The spins form alternating (101) layers, 2.9 Å apart.", "This is the lowest state found from nine collinear starts. The list's distances and energies, per Ti, are from rougher runs with fewer k-points, on the structure relaxed from parallel spins. With the two compared states relaxed and with the full k-points, this state lies 26 meV per Ti below parallel spins. The list leaves out the state without moments, which lies at 0.0."]}}